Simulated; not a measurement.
{"formula": "Sc2Au8Al", "space_group": "Immm", "property": "Mössbauer parameters", "of": {"nucleus": "197Au"}, "method": {"name": "r²SCAN", "program": "dft", "known_error": "Those of linear gold(I) were 11 to 38% too small, and those of square-planar gold(III) up to 1.9 mm/s off, most of all where the measured one is near zero."}, "notes": ["Spin–orbit coupling is left out, which can move the gradients at and beside Au. In our tests it moved some heavy elements' by next to nothing, and Bi's in Bi₂Se₃ by over half.", "Where the asymmetry is near 1, the signs and Vzz's axis say little.", "The line was fitted to shifts from −1.47 to +2.45 mm/s, so one outside that range may be further off."], "structure": {"cell": {"a": 4.715, "b": 6.479, "c": 12.965}, "sites": [["Sc", "4i", 0, 0, 0.1994], ["Au", "4g", 0, 0.2245, 0], ["Au", "4j", 0.5, 0, 0.3257], ["Au", "8l", 0, 0.2826, 0.3685], ["Al", "2c", 0.5, 0.5, 0]], "relaxed_in": "r²SCAN", "starting_structure": "a calculated one from the Alexandria database"}, "values": {"sites": {"Au1": {"isomer_shift_mm_per_s": null, "quadrupole_splitting_mm_per_s": -0.8, "Vzz_1e21_V_per_m2": -6.85, "asymmetry": 0.81, "Vzz_axis": "along c"}, "Au2": {"isomer_shift_mm_per_s": null, "quadrupole_splitting_mm_per_s": 1.45, "Vzz_1e21_V_per_m2": 13.7, "asymmetry": 0.11, "Vzz_axis": "along a"}, "Au3": {"isomer_shift_mm_per_s": null, "quadrupole_splitting_mm_per_s": 1.78, "Vzz_1e21_V_per_m2": 16.3, "asymmetry": 0.39, "Vzz_axis": "at 84° to its shortest bond (to Al)"}}}, "ground_state": {"method": "r²SCAN", "program": "dft", "energy_above_hull_meV_per_atom": 46, "magnetic_order": "none"}, "notes_on_the_results": {"notes": ["The parameters are for atoms at rest. Velocities are for the γ ray of 77.3 keV. The splitting has the sign of eQVzz, for the ground level's tabulated quadrupole moment Q of +547 mb (Stone, IAEA, INDC(NDS)-0833, 2021). A site's number counts its element's sites in the structure's order.", "At Au1 the isomer shift comes out as +1.84 mm/s.", "At Au2 the isomer shift comes out as +1.78 mm/s.", "At Au3 the isomer shift comes out as +3.95 mm/s.", "By Löwdin's projections in the DFT code, Au1's d orbitals hold 9.69 electrons, and dxy + dx²−y² − (dxz + dyz)/2 − dz² is +0.03, with z along the axis of Vzz; Au2's d orbitals hold 9.68 electrons, and dxy + dx²−y² − (dxz + dyz)/2 − dz² is +0.01, with z along the axis of Vzz; Au3's d orbitals hold 9.65 electrons, and dxy + dx²−y² − (dxz + dyz)/2 − dz² is −0.05, with z along the axis of Vzz. These counts move charge from anions to cations, so they compare only between sites with like neighbours, and to about 0.03 electron. A positive imbalance makes Vzz more positive, but uneven p orbitals, which aren't counted, often outweigh it.", "The isomer shift is against a source in Pt, from the density at the nucleus by a straight line that is fitted to the measured shifts of 12 sites. It misses those by nearly a fifth of their range, so the shift isn't given as a value."]}, "run_times": {"this_property": ["r²SCAN single point with electric field gradients (11 atoms, 1,024 k-points): 88 s on 4 vCPUs (Intel Xeon).", "r²SCAN single point with electric field gradients on a coarser k-mesh as a check (11 atoms, 432 k-points): 33 s on 4 vCPUs (Intel Xeon).", "r²SCAN single point (11 atoms, 432 k-points): 59 s on 4 vCPUs (Intel Xeon).", "Together these used 12 vCPU-minutes."]}}